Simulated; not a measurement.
{"formula": "SrLaMnFeO6", "space_group": "Pmma", "property": "electric field gradients and quadrupole couplings", "method": {"name": "r²SCAN+U (U = 1.7 eV on Mn and 2.5 eV on Fe)", "program": "dft", "known_error": "In our tests on 74 crystals, none a known magnet or with a U, 83 quadrupole couplings lay typically 10% from the measured ones, but small ones can be far off, and in four salts with nearly degenerate d orbitals Fe's Mössbauer splittings were mostly 1.6 to 3 times too large."}, "notes": ["The gradients are for atoms at rest. Vzz is the tensor's principal value of largest size. A coupling is the size of eQVzz/h, for the isotope's tabulated quadrupole moment Q (Stone, IAEA, INDC(NDS)-0833, 2021). A site's number counts its element's sites in the structure's order.", "The gradients are those of the magnetic state, whose order, uneven filling of the orbitals or slight distortion can give a site a gradient or an asymmetry that the structure's symmetry forbids. Where it makes a site's atoms differ, the largest is given. An NQR line leaves out the hyperfine field of that order, which would split it.", "The remaining notes are on the crystal's structure and ground state.", "In our tests on oxides, the gap in r²SCAN with a U missed measured ones by 0.5 eV on average, and was about as often too wide as too narrow.", "r²SCAN+U can choose the wrong magnetic order, or give one to a crystal that really has none."], "caution": "Some of these results are doubtful; see the notes after them.", "values": {"sites": {"Sr1": {"Vzz_1e21_V_per_m2": -2.43, "asymmetry": 0.52, "isotope": "87Sr", "quadrupole_coupling_size_MHz": 17.9, "highest_NQR_line_MHz": 2.92}, "Sr2": {"Vzz_1e21_V_per_m2": -1.42, "asymmetry": 0.9, "isotope": "87Sr", "quadrupole_coupling_size_MHz": 10.5, "highest_NQR_line_MHz": 1.63}, "La1": {"Vzz_1e21_V_per_m2": -5.68, "asymmetry": 0.26, "isotope": "139La", "quadrupole_coupling_size_MHz": 28.3, "highest_NQR_line_MHz": 6.02}, "La2": {"Vzz_1e21_V_per_m2": -6.29, "asymmetry": 0.07, "isotope": "139La", "quadrupole_coupling_size_MHz": 31.3, "highest_NQR_line_MHz": 6.71}, "Mn": {"Vzz_1e21_V_per_m2": 3.23, "asymmetry": 0.07, "Vzz_axis": "towards a neighbouring O", "isotope": "55Mn", "quadrupole_coupling_size_MHz": 25.8, "highest_NQR_line_MHz": 7.72}, "Fe": {"Vzz_1e21_V_per_m2": -4.1, "asymmetry": 0.07}, "O1": {"Vzz_1e21_V_per_m2": 4.32, "asymmetry": 0.65, "isotope": "17O", "quadrupole_coupling_size_MHz": 2.68, "highest_NQR_line_MHz": 0.751}, "O2": {"Vzz_1e21_V_per_m2": 10.6, "asymmetry": 0.15, "isotope": "17O", "quadrupole_coupling_size_MHz": 6.58, "highest_NQR_line_MHz": 1.97}, "O3": {"Vzz_1e21_V_per_m2": 3.34, "asymmetry": 0.37, "isotope": "17O", "quadrupole_coupling_size_MHz": 2.07, "highest_NQR_line_MHz": 0.605}, "O4": {"Vzz_1e21_V_per_m2": 12.1, "asymmetry": 0.07, "isotope": "17O", "quadrupole_coupling_size_MHz": 7.46, "highest_NQR_line_MHz": 2.24}, "O5": {"Vzz_1e21_V_per_m2": 10.2, "asymmetry": 0.05, "isotope": "17O", "quadrupole_coupling_size_MHz": 6.28, "highest_NQR_line_MHz": 1.88}, "O6": {"Vzz_1e21_V_per_m2": 4.22, "asymmetry": 0.17, "isotope": "17O", "quadrupole_coupling_size_MHz": 2.61, "highest_NQR_line_MHz": 0.779}, "O7": {"Vzz_1e21_V_per_m2": 9.29, "asymmetry": 0.01, "isotope": "17O", "quadrupole_coupling_size_MHz": 5.75, "highest_NQR_line_MHz": 1.72}}}, "structure": {"cell": {"a": 5.488, "b": 7.683, "c": 10.99}, "sites": [["Sr", "2e", 0.25, 0, 0.1182], ["Sr", "2f", 0.25, 0.5, 0.122], ["La", "2e", 0.25, 0, 0.6288], ["La", "2f", 0.25, 0.5, 0.6297], ["Mn", "4k", 0.25, 0.2535, 0.8776], ["Fe", "4k", 0.25, 0.2468, 0.3727], ["O", "2e", 0.25, 0, 0.3451], ["O", "2e", 0.25, 0, 0.8526], ["O", "2f", 0.25, 0.5, 0.4018], ["O", "2f", 0.25, 0.5, 0.8954], ["O", "4g", 0, 0.2316, 0], ["O", "4h", 0, 0.2178, 0.5], ["O", "8l", 0.0168, 0.2749, 0.7519]], "relaxed_in": "r²SCAN+U (U = 1.7 eV on Mn and 2.5 eV on Fe)", "starting_structure": "a calculated one from the Materials Project"}, "ground_state": {"method": "r²SCAN+U", "program": "dft", "energy_above_hull_meV_per_atom": 20, "magnetic_order": "antiferromagnetic"}, "notes_on_the_results": {"notes": ["Among the atoms of Mn, Vzz lies along 2 different directions.", "By Löwdin's projections, Mn's d orbitals hold 4.98 electrons, and dxy + dx²−y² − (dxz + dyz)/2 − dz² is +0.06, with z along the axis of Vzz. These counts move charge from anions to cations, so they compare only between sites with like neighbours, and to about 0.03 electron. A positive imbalance makes Vzz more positive, but uneven p orbitals, which aren't counted, often outweigh it.", "Where the asymmetry is near 1, Vzz's sign and axis say little.", "The remaining notes are on the crystal's structure and ground state.", "The crystal's relaxation began in space group P2/c with 40 atoms in the primitive cell, and ended within 0.03 Å of the higher symmetry of space group Pmma.", "The crystal lies 20 meV per atom above another structure of this formula, one from the Materials Project in space group Pc."]}, "run_times": {"this_property": ["r²SCAN+U single point with electric field gradients (40 atoms, 96 k-points, spin-polarised): 1.9 min on 16 vCPUs (Intel Xeon).", "r²SCAN+U single point (40 atoms, 96 k-points, spin-polarised): 95 s on 16 vCPUs (Intel Xeon).", "Together these used 57 vCPU-minutes."]}}